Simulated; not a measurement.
{"formula": "Li2CO3", "space_group": "C2/c", "property": "relaxed structure and ground state", "method": {"name": "rVV10", "program": "VASP 6.6.1", "in_general": "The crystal is relaxed with density functional theory in VASP, a plane-wave PAW code, using rVV10, a nonlocal van der Waals functional, with spin. DFT starts from a learned potential's guess (PET-MAD or PET-OMat) where that lies near the starting structure, and from the starting structure too where the guess goes far. A few collinear magnetic orders are tried wherever a moment survives, and the relaxation keeps the starting symmetry unless such an order lowers it. All this is at 0 K, for perfectly ordered crystals, without zero-point energy, spin–orbit coupling or a Hubbard U. VASP gives the energies, forces and stresses, and our own optimiser moves the atoms and the cell, with the stress corrected for the finite cutoff."}, "structure": {"cell": {"a": 8.386, "b": 4.991, "c": 6.141, "beta": 114.63}, "sites": [["Li", "8f", 0.1965, 0.0535, 0.3347], ["C", "4e", 0, 0.5671, 0.25], ["O", "4e", 0, 0.8246, 0.25], ["O", "8f", 0.1472, 0.4356, 0.3121]], "relaxed_in": "rVV10", "starting_structure": "a measured one from the Crystallography Open Database", "before_relaxation": {"space_group": "C2/c", "cell": {"a": 8.353, "b": 4.974, "c": 6.189, "beta": 114.68}, "sites": [["Li", "8f", 0.1955, 0.0557, 0.3312], ["C", "4e", 0, 0.5676, 0.25], ["O", "4e", 0, 0.8231, 0.25], ["O", "8f", 0.1468, 0.4366, 0.3136]]}}, "values": {"volume_Å3_per_atom": 9.73, "density_g_per_cm3": 2.1, "formation_energy_eV_per_atom": -2.024, "band_gap_eV": 4.97, "least_direct_gap_eV": 5.1, "magnetic_order": "none"}, "measured": ["Measured at an unlisted temperature: a = 8.353 Å, b = 4.974 Å, c = 6.189 Å and β = 114.68° (Idemoto et al., Journal of Physics and Chemistry of Solids, 1998; COD 9009642). The relaxed volume is the same. In the measured cell, the relaxed fractional coordinates put every atom within 0.03 Å of its measured place."], "notes_on_the_results": {"notes": ["Relaxed Li₂CO₃: space group C2/c, 12 atoms in the primitive cell, 9.73 Å³ per atom, 2.10 g/cm³", "Neighbours: Li has 4 O at 1.89 to 2.01 Å [LiO₄ tetrahedron, angles 94 to 116°]. C has 3 O (1 at 1.29 and 2 at 1.31 Å). O1 has 1 C at 1.29 Å and 2 Li at 1.89 Å. O2 has 1 C at 1.31 Å and 3 Li (1 at 1.94, 1 at 1.96 and 1 at 2.01 Å). The shortest Li–Li distance is 2.69 Å.", "Formation energy: −2.024 eV per atom, from bcc Li (space group Im-3m), graphite (space group P6_3/mmc) and O₂ molecules.", "Magnetism: no moments survive from a start with parallel spins.", "Band gap (rVV10): 4.97 eV, indirect, from a point near k = (0, 0.67, 0) to a point near k = (0.25, 0, −0.09). The least direct gap is 5.10 eV, at a point near k = (0.29, 0, −0.14). Here k is in the reciprocal axes of the conventional cell."]}, "run_times": {"this_calculation": ["VASP, rVV10 single point, 2 runs (12 atoms): 56 s (45 k-points, spin-polarised, light settings) and 67 s (180 k-points) on 16 vCPUs (AMD EPYC).", "The learned potential PET-OMat, finite-difference Hessian to precondition DFT's relaxation (12 atoms): 13 s on 4 vCPUs (Intel Xeon).", "VASP, rVV10 relaxation (12 atoms, 45 k-points, 3 steps): 71 s on 16 vCPUs (AMD EPYC).", "VASP, rVV10 single point with band energies (12 atoms, 72 k-points, bands at 184 k-points): 68 s on 16 vCPUs (Intel Xeon).", "Together these used 71 vCPU-minutes."]}}